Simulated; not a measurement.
{"material": "amorphous Hf₅₆Ta₂₇Al₁₇ oxide", "nominal_atomic_percent": {"Al": 5.57, "Hf": 18.36, "O": 67.21, "Ta": 8.85}, "how_its_cells_were_made": "The learned potential PET-MAD-S 1.6 cooled 6 melts of about 98 atoms (starting temperature 4300 to 4500 K) at 96 to 99 K/ps, with its pressure corrected to DFT's, to 45% of their starting temperature, and then to 300 K in a few ps. VASP, in r²SCAN+rVV10 without spin, then relaxed each glass's atoms and volume at 0 K. Springs kept the hot anions from pairing. So fast a quench leaves more disorder than a real glass has, and the composition may really crystallise or unmix.", "cell": "Number 3 of 6. One cell's values scatter about the glass's.", "atoms_in_the_cell": {"Al": 5, "Hf": 18, "O": 66, "Ta": 9}, "structure": {"method": "A learned potential's quench, last relaxed in r²SCAN+rVV10 by our DFT code.", "cubic_cell_side_angstrom": 10.718, "positions_angstrom": {"Al": [[6.0, 4.73, 10.45], [2.69, 2.41, 7.53], [0.39, 0.19, 6.37], [8.22, 1.57, 6.06], [0.32, 2.85, 6.5]], "Hf": [[1.96, 0.04, 3.21], [6.34, 8.29, 0.26], [3.71, 6.92, 2.92], [4.27, 3.36, 2.29], [0.96, 8.65, 0.75], [9.52, 3.6, 3.46], [0.52, 8.06, 4.59], [6.01, 3.2, 7.46], [5.33, 5.79, 5.49], [8.76, 3.12, 9.11], [0.81, 7.87, 7.92], [1.93, 4.58, 4.46], [4.68, 1.76, 5.04], [6.8, 5.88, 2.27], [9.0, 6.49, 9.78], [8.57, 9.1, 3.1], [9.1, 9.96, 9.14], [1.34, 4.62, 8.81]], "O": [[0.07, 6.12, 8.83], [4.5, 7.4, 6.72], [1.63, 4.72, 0.05], [10.49, 6.79, 0.76], [8.89, 2.46, 1.85], [2.25, 7.2, 1.46], [7.16, 10.46, 3.75], [10.54, 3.37, 8.12], [3.26, 5.94, 4.94], [0.97, 6.3, 3.64], [9.14, 8.5, 4.91], [9.24, 4.53, 10.32], [1.95, 3.92, 6.81], [4.25, 2.22, 6.95], [5.27, 5.39, 3.47], [5.72, 3.73, 5.51], [0.12, 9.95, 7.79], [4.44, 5.23, 9.89], [3.32, 3.07, 4.25], [5.58, 2.04, 3.2], [7.15, 8.65, 7.02], [2.1, 10.27, 1.25], [7.99, 2.96, 7.15], [2.02, 8.36, 6.25], [8.27, 0.22, 7.41], [5.56, 10.0, 0.93], [0.04, 3.85, 5.08], [8.44, 5.11, 3.08], [4.67, 10.0, 6.72], [0.52, 4.04, 2.53], [8.57, 10.67, 1.78], [5.92, 4.22, 1.39], [1.57, 1.44, 6.68], [4.38, 2.39, 0.37], [10.45, 6.96, 6.22], [8.18, 2.2, 4.27], [2.83, 1.78, 2.11], [7.5, 7.8, 2.19], [5.92, 1.34, 8.59], [5.12, 7.17, 1.57], [6.77, 3.69, 9.32], [9.97, 1.48, 6.01], [3.69, 0.25, 9.92], [0.25, 1.05, 2.69], [10.61, 8.81, 2.69], [4.93, 7.92, 4.33], [9.44, 8.1, 8.29], [2.51, 2.71, 9.22], [5.29, 5.16, 7.5], [7.07, 6.13, 0.1], [6.75, 10.01, 9.41], [7.26, 6.41, 5.41], [6.74, 1.62, 0.88], [8.99, 1.31, 9.93], [3.58, 0.1, 4.56], [5.1, 7.9, 9.44], [1.52, 8.43, 9.65], [2.92, 4.95, 2.46], [2.56, 8.63, 3.73], [0.77, 10.17, 4.83], [0.78, 1.89, 0.13], [10.36, 10.1, 0.05], [2.44, 6.31, 8.2], [6.44, 1.12, 6.04], [8.32, 8.39, 10.4], [8.15, 6.0, 7.96]], "Ta": [[5.57, 0.74, 10.44], [2.64, 1.46, 0.16], [8.46, 7.26, 6.58], [1.06, 5.61, 1.54], [7.35, 1.29, 2.71], [6.4, 10.35, 7.48], [4.3, 6.51, 8.51], [3.76, 8.83, 5.49], [10.06, 1.09, 1.04]]}}, "density": {"method": "The volume that VASP's r²SCAN+rVV10 gave after the learned potential's quench.", "known_error": "It was 4% from the measured density (root mean square) in 45 oxide glasses and dense films.", "g_per_cm3": 8.14}, "thermal_conductivity": {"method": "Calculated by the harmonic theory of Allen and Feldman, in r²SCAN+rVV10 without spin, by our plane-wave PAW DFT code. That relaxed the cell's atoms again at its volume, to 0.003 eV/Å, and found its force constants by perturbation theory, at 500 eV and Γ. They were interpolated to 4×4×4 wavevectors, with the long-ranged forces of the Born charges. A mode's diffusivity sums its couplings to the others by the heat flux, and we gave that sum's delta function a Gaussian's standard deviation of 1.2 meV, which is four spacings of the lower half of the modes. The modes have Bose–Einstein statistics, and the structure is frozen at every temperature. Anharmonicity, the long free paths of sound waves, any electrons' heat and a film's interfaces are left out.", "known_error": "It usually reads low, and it failed its check on films. For about 55 bulk oxide glasses at room temperature, it gave a median 0.8 of the measured value, and 0.65 to 1.1 for eight in ten. About a quarter of those were measured as diffusivities, which we multiplied by our own heat capacities. For 19 oxide and nitride films the median was 0.8 too, but that range was 0.5 to 1.6, and it predicted the changes between one laboratory's films no better than assuming none. In–Zn and In–Ga–Zn oxides read 0.45 to 0.75, and no oxide of Hf or Zr could be checked. Other temperatures are nearly unchecked, and the cold values can be much lower still, as Si₃N₄'s was at 100 K.", "at_300_k_w_per_m_k": 0.745, "along_x_y_and_z_at_300_k_w_per_m_k": [0.76, 0.745, 0.73], "by_temperature_w_per_m_k": {"100 K": 0.356, "150 K": 0.495, "200 K": 0.603, "250 K": 0.685, "300 K": 0.745, "400 K": 0.823, "500 K": 0.868, "600 K": 0.895}}, "dielectric_response": {"method": "Perturbation theory in r²SCAN+rVV10 by our DFT code, on a shifted 2×2×2 mesh, with the ions' part from the harmonic modes at Γ. One soft mode can dominate that part in a cell.", "known_error": "These weren't themselves checked against measurements. In 356 oxide cells both constants were a median 2% above those of a method in VASP, whose static constant erred by about 25% against measured oxides. That one was 1.6 to 1.8 times too high for five of nine films with much La or Zr, and only 0.4 to 0.6 of the four highest measured constants, those of Nb₂O₅, SrTa₂O₆, LaLuO₃ and a bismuth borate.", "electronic_dielectric_constant": 4.12, "static_dielectric_constant": 16.3, "mean_born_charges_e": {"Al": 2.97, "Hf": 5.0, "O": -2.38, "Ta": 5.8}}, "run_times": ["r²SCAN+rVV10 relaxation, perturbation theory with a field and Allen–Feldman sums in our DFT code (98 atoms): 756 s on 16 vCPUs (AMD EPYC)."]}